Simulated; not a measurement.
{"formula": "MgCrVO4", "space_group": "Imma", "property": "band gap and magnetic moments under pressure", "method": {"name": "r²SCAN+U (U = 1 eV on Cr and 1 eV on V), from cells of slightly less and more volume with the shape and atoms relaxed, at 0 K", "program": "dft", "known_error": "In our tests of r²SCAN on nine mostly stiff crystals without moments, the gap's dE/d ln V was on average 1.0 eV from the measured one and its dE/dP 7 meV per GPa, though a soft crystal's error per GPa can be many times that, and those tests say nothing of a magnet's slopes."}, "notes": ["The remaining notes are on the crystal's structure and ground state.", "In our tests on oxides, the gap in r²SCAN with a U missed measured ones by 0.5 eV on average, and was about as often too wide as too narrow.", "r²SCAN+U can choose the wrong magnetic order, or give one to a crystal that really has none."], "caution": "Some of these results are doubtful; see the notes after them.", "values": {"gap_slope_with_pressure_meV_per_GPa": -7.5, "gap_slope_with_log_volume_eV": 1.37, "least_direct_gap_slope_with_log_volume_eV": null, "log_moment_slope_with_log_volume": 0.22, "hydrostatic_bulk_modulus_GPa": 182}, "structure": {"cell": {"a": 5.907, "b": 5.941, "c": 8.407}, "sites": [["Mg", "4e", 0, 0.25, 0.6263], ["Cr", "4a", 0, 0, 0], ["V", "4c", 0.25, 0.25, 0.25], ["O", "8h", 0, 0.0201, 0.2384], ["O", "8i", 0.2268, 0.25, 0.0075]], "relaxed_in": "r²SCAN+U (U = 1 eV on Cr and 1 eV on V)", "starting_structure": "a calculated one from the Materials Project"}, "ground_state": {"method": "r²SCAN+U", "program": "dft", "energy_above_hull_meV_per_atom": 5, "band_gap_eV": 1.2, "magnetic_order": "ferrimagnetic"}, "notes_on_the_results": {"notes": ["With 2% less and more volume (steps of 0.02 in ln V), and the shape and atoms relaxed, in the same magnetic order, the pressure changes by +3.80 and −3.50 GPa, which is a bulk modulus of 182 GPa. Each 1% of volume changes a by 0.34%, b by 0.31% and c by 0.35%.", "The r²SCAN+U gap changes by −28 meV when squeezed and by +27 meV when stretched, so dE/d ln V is 1.37 eV and dE/dP is −7.5 meV per GPa.", "The least direct gap changes by −35 meV when squeezed and by +18 meV when stretched. Those make no single slope. The squeezed side alone gives a dE/d ln V of 1.75 eV and the stretched side 0.88, and neither counts as a result.", "The integral of the spin density's size, which is 0.72 μB per atom, changes by −0.44% when squeezed and by +0.43% when stretched, so d ln m/d ln V is 0.22. The net moment doesn't change.", "Its elastic constants didn't settle whether the structure is mechanically stable, and these results are for it with its symmetry kept."]}, "run_times": {"this_property": ["r²SCAN+U relaxation in a fixed cell, 7 runs (14 atoms, 280 k-points, spin-polarised): from 19 s (1 step) to 3.3 min (4 steps) on 16 vCPUs (AMD EPYC), summing to 8.2 min.", "r²SCAN+U single point with band energies, 3 runs (14 atoms, 280 k-points, spin-polarised): from 17 s (bands at 73 k-points) to 19 s (bands at 74 k-points) on 16 vCPUs (AMD EPYC), summing to 53 s.", "Together these used 2.4 vCPU-hours."]}}